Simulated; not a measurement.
{"fragment": "CH3CH2CH3", "formula": "C3H8", "face": "δ-Ni₂Si(100)", "about": "Part of a network of reactions for the thermal atomic layer deposition of Ni2Si on itself. The slab was cut from the crystal at rev-vdW-DF2's lattice (a = 5.016, b = 3.715, c = 7.040 Å), and is 6.9 Å thick, with its lowest 44% of atoms held and Ni outermost. In rev-vdW-DF2 it had the lowest surface energy, by only 1 to 3%, of 57 endings of 9 low-index faces that aren't polar, each in its smallest cell, at chemical potentials midway between those of the film's equilibria with its two neighbouring solids. In rev-vdW-DF2's tests of this slab with Cl, CO and an adatom, a finer k-mesh than the energies' moved an energy of adsorption by up to 0.007 eV (0.5%), a wider cell (where the site was the same) by 0.009 eV (0.7%), and more held layers by 0.07 eV (5.0%), where the percentages are of those energies' mean size. The film is taken to be this form of the crystal, though it may grow in another, or be amorphous.", "method": "Plane-wave PAW DFT. rev-vdW-DF2 made the structures and vibrations, from starts that learned potentials proposed, and r²SCAN+rVV10, optB88-vdW and RPBE are single points on those structures. optB88-vdW is close kin to rev-vdW-DF2, so their agreement shows little, and RPBE has no dispersion, so it binds large fragments too weakly. A star marks what is adsorbed. Each fragment is alone in its cell on a clean face, where a film that grows is crowded and rough. Energies are electronic, with no zero-point energy unless they say so. The slab is Ni48Si24, with its lowest 32 atoms held, in a cell of 1.05 nm² by 25 Å, with a dipole correction. Its k-mesh is 2×2 shifted for structures and 3×3 for energies, which are extrapolated from a Gaussian smearing of 0.2 eV. Each energy had a search for lower electronic states. rev-vdW-DF2's also tested for a magnet, and the other methods have spin only where it found one. Free molecules and solids were relaxed in rev-vdW-DF2 too, in cells and meshes of their own, and each method has one cutoff for them and the slab. Atoms count as bonded within 1.22 times the sum of their covalent radii plus 0.1 Å, and hollows of different stacking aren't told apart. Wavenumbers are with the slab held still, so by the reduced mass the stretch of a bond to one of its atoms is too low, by up to about half where that atom is much the lighter.", "search": "The learned potential PET-MAD relaxed 112 starts, which were made by docking it at random sites. It then tried 64 changes to the lowest. Another learned potential relaxed 144 more starts. DFT relaxed 5 of the proposed structures.", "known_errors": ["Against 9 binding energies of H, O and small molecules on Ru, Rh and Ir, derived from measurements, the mean absolute error was 0.33 eV (29% of the mean size) in rev-vdW-DF2, 0.49 (43%) in r²SCAN+rVV10, 0.33 (29%) in optB88-vdW and 0.29 (25%) in RPBE. In rev-vdW-DF2, all of them were too strong. RPBE's error is mostly that of NH₃ and two alkanes, which it binds too weakly or not at all. In rev-vdW-DF2, 7 differences between them of over 0.2 eV (0.61 on average) were 25% off, and 100% had the right sign. So rev-vdW-DF2 missed our pass mark (0.2 eV and 25%, with differences under 50% off and 85% right in sign). Trends between faces are barely tested. No measured case had a halogen, a precursor or a large ligand, or was on Mo or a compound.", "A random 75 early fragments were searched again, about three times as hard and from another seed. In rev-vdW-DF2 that found a state over 0.1 eV lower (3% of a mean formation energy) in 6 of them, by at most 0.8 eV. The larger ones among them had had about 50 to 65 starts on PET-MAD, where later ones have 112."], "adsorption_energy_eV": {"reaction": "CH3CH2CH3(g) → CH3CH2CH3*", "rev-vdW-DF2": -0.54, "r²SCAN+rVV10": -0.7, "optB88-vdW": -0.58, "RPBE": 0.16, "range": "0.86 eV, 174% of their mean size (0.16 eV without RPBE)", "signs": "differ, but only by RPBE's"}, "formation_energy_eV": {"reaction": "3 CH4(g) → CH3CH2CH3* + 2 H2(g)", "rev-vdW-DF2": 0.79, "r²SCAN+rVV10": 0.81, "optB88-vdW": 0.76, "RPBE": 1.76, "range": "1.00 eV, 97% of their mean size (0.05 eV without RPBE)", "signs": "agree"}, "desorption": {"about": "Whole, by detailed balance with an ideal gas, assuming that every collision sticks with no barrier, on 15 sites a nm². It may react sooner. The adsorbate's atoms vibrate harmonically on a rigid slab, with imaginary modes and those under 50 cm⁻¹ raised to that, which understates the entropy of what is loosely bound.", "°C": [200, 300, 400], "rev-vdW-DF2_zero_point_change_on_adsorbing_eV": -0.01, "free_energy_of_adsorption_at_10_Pa_eV": {"rev-vdW-DF2": [0.6, 0.83, 1.06], "r²SCAN+rVV10": [0.44, 0.67, 0.9], "optB88-vdW": [0.56, 0.79, 1.02]}, "log10_rate_constant_per_s": {"rev-vdW-DF2": [10.4, 11.3, 11.9], "r²SCAN+rVV10": [8.8, 10.0, 10.8], "optB88-vdW": [10.0, 11.0, 11.7], "range": [1.6, 1.3, 1.1]}, "unbound_at_this_structure_or_too_weakly_bound_for_a_rate_in": ["RPBE"]}, "in_rev-vdW-DF2": {"bonded": "no bond to the slab", "bonds_to_the_slab_Å": "none, and the nearest contact is 1.87 Å", "own_bonds_Å": {"C1–C5": 1.52, "C5–C8": 1.52}, "bader_charge_e": 0.02, "bader_charges_e": {"C1": 0.01, "C5": 0.07, "C8": 0.01}, "work_function_eV": {"clean": 4.95, "with_it": 4.3}, "largest_move_of_a_slab_atom_Å": 0.11, "wavenumbers_cm-1": "40 47 88 90 113 209 331 382 412 695 822 858 905 1037 1104 1144 1249 1297 1316 1328 1399 1415 1425 1440 1453 2616 2623 2929 2951 2960 2974 3026 3026", "poses_and_their_eV_above_it_on_the_structures_mesh": [["no bond to the slab", 0.0], ["no bond to the slab", 0.02], ["no bond to the slab", 0.05]], "structure_Å": "C1 0.00 0.00 2.70; H2 0.24 -1.07 2.68; H3 0.45 0.50 1.79; H4 0.55 0.46 3.53; C5 -1.50 0.27 2.77; H6 -1.89 -0.15 3.71; H7 -2.01 -0.27 1.96; C8 -1.85 1.75 2.70; H9 -1.41 2.32 3.53; H10 -1.37 2.22 1.79; H11 -2.93 1.93 2.68"}, "run_times": ["a search for a fragment's poses with the learned potential PET-MAD (83 atoms): 701 s on 16 vCPUs (AMD EPYC).", "relaxations with a learned potential, and not DFT (83 atoms): 16 s on one shared H100.", "rev-vdW-DF2 relaxation of a slab, 6 runs (72 to 83 atoms): 23 to 356 s each on 16 vCPUs (AMD EPYC).", "rev-vdW-DF2 single point on a slab, with a search for lower electronic states, 3 runs (72 to 83 atoms): 17 to 354 s each on 16 vCPUs (AMD EPYC).", "r²SCAN+rVV10 single point on a slab, with a search for lower electronic states, 2 runs (72 to 83 atoms): 100 to 196 s each on 16 vCPUs (AMD EPYC).", "optB88-vdW single point on a slab, with a search for lower electronic states, 2 runs (72 to 83 atoms): 37 to 59 s each on 16 vCPUs (AMD EPYC).", "RPBE single point on a slab, with a search for lower electronic states, 2 runs (72 to 83 atoms): 30 to 53 s each on 16 vCPUs (AMD EPYC, Intel Xeon).", "rev-vdW-DF2 force constants of an adsorbate by finite differences in the DFT code, 2 runs (83 atoms): 372 to 704 s each on 16 vCPUs (AMD EPYC)."]}